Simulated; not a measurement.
{"material": "amorphous Y₂O₃", "defect": "Nb in place of Y", "method": "These results are calculated by density functional theory, in the hybrid HSE06 unless a key names another functional. The film is modelled by 6 periodic cells, with no surface, which were chosen from 12 for a low energy and a wide gap. First the learned potential PET-MAD-S 1.6 quenched them from the melt at about 600 K/ps, with springs to keep hot anions from pairing. r²SCAN then aged each by keeping whichever of over 100 local disturbances lowered it, and r²SCAN+rVV10 relaxed it to zero stress. Plain r²SCAN then relaxed its atoms once more. Each site is a random Y atom of a cell. The film only relaxes about the defect, and isn't melted or annealed with it, so an impurity that was there during growth may be bonded otherwise. Our plane-wave PAW DFT code relaxed each charge at fixed volume and spin, first in r²SCAN (500 eV) from distorted starts and from the neighbouring charges' structures, and then in HSE06 (450 eV) from the best of those, at the k-point (¼, ¼, ¼), with Γ too for the band edges. Spin–orbit coupling and zero-point motion are left out. Charged cells have Kumagai and Oba's correction, and vertical levels that of Gake et al., both in our own code, with the film's dielectric constants from perturbation theory in r²SCAN, at Γ in one to three of its cells.", "known_error": "In our tests, mostly on vacancies, H and main-group guests in oxides and nitrides, a site's thermodynamic level in HSE06 moved by 0.05 eV in VASP at the same structures (root mean square), by 0.2 in a cell four times as large, and by 0.2 with 60% more starts, which moved a mean of six sites by 0.1. Most hardly moved, and a few by 1 eV or more. Those starts moved HSE06's vertical levels by 0.4 eV, and formation energies in both HSE06 and r²SCAN by 0.2, apart from two sites in Si₃N₄. Where we compared them, HSE06's gaps of such cells lay from about 1.5 eV under measured ones (SiO₂ and AlN) to about 1 over (Nb₂O₅), so whether a level near an edge is in a real film's gap isn't settled.", "check_against_measurements": "In HSE06, eleven vertical levels in amorphous oxides were 0.9 eV from measured absorption, photoemission and detrapping energies (root mean square), which misses our bar of 0.6, though an absorption also has the attraction that these leave out. The error in a change was 1.2 eV, against 2.1 for predicting none. HSE06's thermodynamic levels in two silicate glasses failed against redox potentials in melts: under 80% of pairs were in order, and changes were worse than predicting none. A melt compensates each charge and these cells don't, and the errors follow the defect's charge, by about 1 eV for each unit.", "definitions": "A level is the Fermi level at which two relaxed charges are equal in energy, whatever barrier lies between them. A vertical level keeps the atoms of its first charge, and has no attraction between electron and hole. Each method's edges are its own highest filled and lowest empty levels of the same cell with nothing added. They can be tail states, and they and the film's own traps can lie on the miscoordinated atoms that a fast quench leaves. U is the level at which a charge gains an electron less that at which it loses one. It is given only at sites where every carrier is on or beside the defect, and the spin on the Nb changes in both steps with no bond between anions made or broken, so its mean needn't be the difference of the mean levels. A carrier counts as spread if under about half of it lies in a sphere of 15 atoms' volume. So small a cell can't hold a shallow, hydrogen-like state. A state with no unpaired electron is spin-restricted. Each method has its own state of each charge, which is the lowest that it found, except that one with a spread carrier has to be 0.7 eV lower to count, and one with a carrier trapped elsewhere 0.5 eV. Charges that weren't tried can be lower, as the film itself can trap further carriers. A bond is any contact within 0.45 Å of the covalent radii's sum that no third atom bridges at over 80°. Formation energies have the Fermi level at the method's own valence edge, and exchange atoms with bcc Nb and hcp Y. They leave out what the glass itself gained, where undoing the defect shows a gain. If the Nb held all the change, its formal valence would be the charge plus 3. An atom's spin or share is that in its Voronoi cell.", "charges_tried": ["+2", "+1", "0", "−1"], "site": "6 of 6", "place_angstrom": [12.11, 10.28, 11.99], "bonds_of_the_Y_that_was_there_in_r2scan": "O at 2.19, O at 2.19, O at 2.21, O at 2.23, O at 2.25 Å", "the_host_cells_atoms_by_number_of_bonds_in_r2scan": {"O": {"3": 6, "4": 49, "5": 8}, "Y": {"5": 8, "6": 24, "7": 10}}, "structure_before_relaxing_made_from_the_r2scan_host": {"lattice_angstrom": [[11.605, -0.215, 0.183], [-0.215, 11.305, 0.391], [0.176, 0.379, 11.772]], "positions_angstrom": {"O1": [-0.41, 0.93, 12.12], "O2": [6.47, 3.55, 2.12], "O3": [4.42, 1.13, 8.62], "O4": [11.68, 0.71, 3.46], "O5": [8.88, 2.9, -0.3], "O6": [1.23, 11.81, 10.19], "O7": [3.0, 3.74, 3.3], "O8": [2.15, 9.4, 5.01], "O9": [9.16, 2.16, 5.66], "O10": [8.47, 10.74, 4.76], "O11": [7.64, 7.24, 1.96], "O12": [4.98, 7.55, 0.39], "O13": [8.04, 4.28, 8.83], "O14": [4.86, 3.92, 7.53], "O15": [8.66, 6.51, 5.47], "O16": [3.49, 5.86, 12.77], "O17": [0.85, 2.41, 6.83], "O18": [4.83, 4.09, 11.11], "O19": [11.3, 9.47, 8.98], "O20": [5.01, 6.1, 3.46], "O21": [5.11, 1.3, 1.24], "O22": [7.23, 9.46, 10.69], "O23": [4.6, -0.33, 10.94], "O24": [2.34, 4.78, 6.67], "O25": [6.36, 1.34, 4.34], "O26": [8.98, 1.95, 2.37], "O27": [11.36, -3.45, 5.2], "O28": [9.47, 0.13, 8.79], "O29": [1.27, 5.85, 9.19], "O30": [10.18, 9.02, 3.08], "O31": [7.47, 10.83, 1.96], "O32": [4.38, 6.94, 6.11], "O33": [2.37, 1.24, 0.44], "O34": [9.74, 6.92, 9.36], "O35": [5.02, 9.41, 8.68], "O36": [10.98, -0.19, 6.25], "O37": [11.0, 2.53, 9.35], "O38": [3.23, 0.76, 3.18], "O39": [2.44, 7.26, 3.02], "O40": [6.64, 6.77, 8.23], "O41": [6.85, 1.7, 10.5], "O42": [1.17, 6.44, 0.11], "O43": [11.4, 6.46, 3.01], "O44": [8.24, 9.14, 7.31], "O45": [4.02, 2.17, 5.59], "O46": [4.13, 6.34, 9.62], "O47": [10.5, 8.8, 11.59], "O48": [11.62, 3.65, 3.72], "O49": [10.12, 5.8, 12.34], "O50": [1.66, 9.56, 1.69], "O51": [8.98, 4.79, 3.36], "O52": [2.45, 3.23, 9.67], "O53": [2.2, -0.04, 7.03], "O54": [4.93, 9.97, 5.59], "O55": [4.92, 9.47, 2.63], "O56": [7.24, 1.13, 7.72], "O57": [1.97, 8.42, 8.15], "O58": [10.48, 4.89, 6.88], "O59": [6.31, 4.12, 5.04], "O60": [6.84, 8.33, 4.67], "O61": [0.95, 3.95, 12.55], "O62": [1.82, 8.77, -0.97], "O63": [6.85, 6.02, 11.0], "Y64": [6.01, 2.39, 6.48], "Y65": [0.63, 9.45, 6.77], "Y66": [9.24, 9.2, 9.6], "Y67": [9.89, -0.1, 2.38], "Y68": [11.25, 1.9, 5.21], "Y69": [2.97, 6.59, 7.81], "Y70": [7.95, 2.93, 3.99], "Y71": [4.27, 2.02, 10.8], "Y72": [4.12, 8.07, 4.18], "Y73": [10.21, 3.65, 1.7], "Y74": [6.04, 11.23, 9.72], "Y75": [6.54, 8.94, 1.12], "Y76": [1.57, 5.32, 2.31], "Y77": [12.02, 4.1, 8.07], "Y78": [7.13, 6.16, 3.88], "Y79": [2.92, 10.37, 9.27], "Y80": [4.12, 4.8, 5.22], "Y81": [8.73, 6.05, 7.61], "Y82": [3.48, 10.9, 1.71], "Y83": [4.79, 2.4, 3.14], "Y84": [0.05, 0.7, 8.11], "Y85": [0.46, 7.74, 9.99], "Y86": [3.21, 11.25, 5.59], "Y87": [0.73, 8.62, 3.51], "Y88": [3.0, 2.51, 7.56], "Y89": [2.8, 7.74, 0.74], "Y90": [7.24, 1.73, 0.84], "Y91": [6.44, 10.56, 4.01], "Y92": [8.85, 5.36, 10.76], "Y93": [1.61, 2.08, 2.36], "Y94": [0.57, 1.98, -0.86], "Y95": [9.12, 8.68, 5.16], "Y96": [5.59, 5.66, 12.82], "Y97": [9.82, 7.26, 1.63], "Y98": [5.84, 4.81, 9.26], "Y99": [2.65, 5.15, 10.88], "Y100": [10.55, 5.49, 4.78], "Y101": [6.04, 8.44, 6.84], "Y102": [8.75, 2.23, 9.43], "Y103": [8.59, 11.41, 6.92], "Y104": [5.78, 7.83, 10.08], "Nb105": [12.11, 10.28, 11.99]}}, "gap_in_hse06_ev": 5.1, "gap_in_r2scan_ev": 4.08, "levels": [{"charges": "+2/+1", "above_valence_edge_in_hse06_ev": 3.78, "below_conduction_edge_in_hse06_ev": 1.32, "above_valence_edge_in_r2scan_ev": 3.11}, {"charges": "+1/0", "above_valence_edge_in_hse06_ev": 4.3, "below_conduction_edge_in_hse06_ev": 0.8, "above_valence_edge_in_r2scan_ev": 3.52}, {"charges": "0/−1", "above_valence_edge_in_hse06_ev": 4.62, "below_conduction_edge_in_hse06_ev": 0.48, "above_valence_edge_in_r2scan_ev": 3.77}], "vertical_levels": [{"from_charge": "+2", "to_charge": "+1", "above_valence_edge_in_hse06_ev": 4.94, "below_conduction_edge_in_hse06_ev": 0.17}, {"from_charge": "+1", "to_charge": "+2", "above_valence_edge_in_hse06_ev": 2.6, "below_conduction_edge_in_hse06_ev": 2.51}, {"from_charge": "0", "to_charge": "+1", "above_valence_edge_in_hse06_ev": 3.03, "below_conduction_edge_in_hse06_ev": 2.08}, {"from_charge": "−1", "to_charge": "0", "above_valence_edge_in_hse06_ev": 3.37, "below_conduction_edge_in_hse06_ev": 1.73}], "u_by_charge_in_hse06_ev": {"+1": 0.52, "0": 0.32}, "states_in_hse06": [{"charge": "+2", "unpaired_electrons": 0, "lowest_of_the_charges_tried_at_fermi_levels": "below 3.78 eV", "formation_energy_in_r2scan_ev": -2.34, "correction_included_in_hse06_ev": 0.42, "bonds_of_the_added_Nb": "O at 1.88, O at 1.91, O at 1.91, O at 1.94, O at 2.01 Å", "unpaired_electrons_tried_in_either_method": [0], "starts": {"HSE06": 1, "r²SCAN": 6}, "largest_force_ev_per_angstrom": 0.047, "relaxed_positions_of_atoms_that_moved_over_0.15_angstrom": {"O1": [-0.25, 0.59, 12.09], "O6": [1.08, 11.64, 10.35], "O39": [2.43, 7.38, 2.9], "O47": [10.8, 8.96, 11.75], "O50": [1.46, 9.66, 1.55], "O62": [1.71, 8.88, -0.91], "Y66": [9.14, 9.23, 9.39]}}, {"charge": "+1", "unpaired_electrons": 1, "carriers": "on or beside the defect", "lowest_of_the_charges_tried_at_fermi_levels": "above 3.78 eV and below 4.30 eV", "formation_energy_in_r2scan_ev": 0.77, "correction_included_in_hse06_ev": 0.1, "bonds_of_the_added_Nb": "O at 1.91, O at 2.00, O at 2.03, O at 2.04, O at 2.09 Å", "atoms_with_most_spin": [{"atom": "Nb105", "spin": 0.76}], "unpaired_electrons_tried_in_either_method": [1], "starts": {"HSE06": 1, "r²SCAN": 7}, "largest_force_ev_per_angstrom": 0.032, "relaxed_positions_of_atoms_that_moved_over_0.15_angstrom": {"O1": [-0.33, 0.69, 12.09], "O6": [1.12, 11.66, 10.33], "O47": [10.72, 8.92, 11.71], "O50": [1.55, 9.6, 1.56], "Y66": [9.16, 9.22, 9.43]}}, {"charge": "0", "unpaired_electrons": 2, "carriers": "on or beside the defect", "lowest_of_the_charges_tried_at_fermi_levels": "above 4.30 eV and below 4.62 eV", "formation_energy_in_r2scan_ev": 4.28, "bonds_of_the_added_Nb": "O at 2.06, O at 2.06, O at 2.11, O at 2.13, O at 2.23 Å", "atoms_with_most_spin": [{"atom": "Nb105", "spin": 1.48}, {"atom": "O1", "spin": 0.1, "from_the_added_atom_angstrom": 2.1, "bonds": "Nb at 2.13, Y at 2.18, Y at 2.19 Å"}], "other_minima": [{"uncorrected_energy_over_this_in_hse06_ev": 0.16, "unpaired_electrons": 2}], "unpaired_electrons_tried_in_either_method": [0, 2], "starts": {"HSE06": 2, "r²SCAN": 11}, "largest_force_ev_per_angstrom": 0.027, "relaxed_positions_of_atoms_that_moved_over_0.15_angstrom": {"O1": [-0.48, 0.76, 12.03], "O47": [10.65, 8.93, 11.6]}}, {"charge": "−1", "unpaired_electrons": 1, "carriers": "on or beside the defect", "lowest_of_the_charges_tried_at_fermi_levels": "above 4.62 eV", "formation_energy_in_r2scan_ev": 8.05, "correction_included_in_hse06_ev": 0.07, "bonds_of_the_added_Nb": "O at 1.92, O at 2.06, O at 2.09, O at 2.12 Å", "atoms_with_most_spin": [{"atom": "Nb105", "spin": 0.74}], "other_minima": [{"uncorrected_energy_over_this_in_hse06_ev": -0.01, "unpaired_electrons": 3, "carriers": "some trapped elsewhere in the film"}], "unpaired_electrons_tried_in_either_method": [1, 3], "starts": {"HSE06": 3, "r²SCAN": 15}, "largest_force_ev_per_angstrom": 0.033, "relaxed_positions_of_atoms_that_moved_over_0.15_angstrom": {"O1": [-0.34, 0.57, 12.09], "O3": [4.55, 1.17, 8.52], "O6": [1.56, 12.1, 9.79], "O19": [11.25, 9.42, 8.82], "O30": [9.97, 8.96, 3.28], "O50": [1.82, 9.61, 1.63], "O62": [1.65, 8.93, -0.88], "Y87": [0.66, 8.65, 3.37], "Y88": [2.92, 2.38, 7.64], "Y94": [0.71, 1.76, -0.89], "Nb105": [12.0, 10.02, 12.32]}}]}